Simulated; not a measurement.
{"formula": "Sr3Tl5", "space_group": "Cmcm", "property": "plasma frequency and Fermi velocity", "method": {"name": "r²SCAN", "program": "The DFT code and BoltzTraP2 26.3.1", "known_error": "In our tests on 28 metals, its plasma frequencies missed the measured ones by 13% in the median and were mostly too high, most of all in the magnets Fe and FeSn, at 1.7 and 2.6 times the measured."}, "notes": ["BoltzTraP2 interpolated the bands from 1325 irreducible k-points. The sums over the Fermi surface are at 300 K, without spin–orbit coupling. The plasma frequency is Drude's, unscreened. All electrons are taken to have one mean free path λ, which isn't calculated. Correlations that make electrons heavier are left out."], "values": {"plasma_frequency_eV": 2.77, "rms_fermi_velocity_1e5_m_per_s": 4.53, "resistivity_times_mean_free_path_1e-16_ohm_m2": 30.6, "lowest_plasma_frequency_eV": 2.57, "highest_plasma_frequency_eV": 3.07, "resistivity_times_mean_free_path_along_best_axis_1e-16_ohm_m2": 26.3, "resistivity_times_mean_free_path_along_worst_axis_1e-16_ohm_m2": 33.5}, "structure": {"cell": {"a": 10.666, "b": 8.729, "c": 11.117}, "sites": [["Sr", "4c", 0, 0.1108, 0.25], ["Sr", "8e", 0.2917, 0, 0], ["Tl", "4c", 0, 0.497, 0.25], ["Tl", "8f", 0, 0.1949, 0.5456], ["Tl", "8g", 0.2029, 0.7718, 0.25]], "relaxed_in": "r²SCAN", "starting_structure": "a calculated one from the Materials Project"}, "ground_state": {"method": "r²SCAN", "program": "dft", "energy_above_hull_meV_per_atom": 22, "magnetic_order": "none"}, "notes_on_the_results": {"notes": ["The plasma frequency is 3.07 eV along c, 2.65 along b and 2.57 along a, with a root mean square of 2.77. On their own k-mesh, these sums have 0.46 states per eV and atom at the Fermi level.", "The resistivity times λ is 26.3 × 10⁻¹⁶ Ω m² along c, 33.1 along b and 33.5 along a, with a harmonic mean of 30.6."]}, "run_times": {"this_property": ["r²SCAN single point with band energies, 9 runs (16 atoms, 96 k-points): from 16 s (bands at 32 k-points) to 1.9 min (bands at 1,325 k-points) on 16 vCPUs (AMD EPYC), summing to 8.0 min.", "BoltzTraP2, band interpolation and Boltzmann transport, 5 runs (16 atoms): from 3 s (8 bands, 82 irreducible k-points) to 16 s (8 bands, 1,325 irreducible k-points) on 4 vCPUs (AMD EPYC), summing to 32 s.", "Together these used 2.2 vCPU-hours."]}}